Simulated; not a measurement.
{"formula": "Ca2Cu15Ag2", "space_group": "R-3m", "property": "orbital make-up of the electronic states", "method": {"name": "r²SCAN, with Löwdin's projections of the states", "program": "our DFT code", "known_error": "In our tests on 61 crystals, our DFT code and VASP agreed within 0.05 eV on a centre and 1 point on a share nine times in ten, but another choice of orbitals often changes a share by 10 to 60% of itself, and typically moves a centre by 0.1 eV, or by 0.3 for an early metal's d and 0.7 for a metal's p."}, "notes": ["Our DFT code projects the states on free atoms' orbitals, made orthogonal by Löwdin's method, and our own script averages over energy, so counts and shares are approximate.", "A shell's centre is the mean energy of the middle 80% of its filled states, over all its element's atoms, and its marks are the means around their 10% and 90% points. Its count includes its share of the bonds, so a formally empty shell has one too.", "Energies are from the Fermi level, and states are counted down to −12 eV. A shell may have gaps between its marks, so its centre is a mean and needn't be a level. Weight in a distant band can pull a mark far out, and the centre too.", "Densities of states are of both spins, and are converged to about 5%, except beside narrow peaks and in dips. Those at the Fermi level are averaged over about 0.1 eV, so beside a steep edge they take in its tail.", "The empty d shell of Ca is projected on for the shares, and not for the counts.", "The d shell of Ca is wide enough to take in part of the neighbours' states, so its weight at the Fermi level can be too high."], "caution": "Some of these results are doubtful; see the notes after them.", "structure": {"cell": {"a": 8.646, "c": 12.411}, "sites": [["Ca", "6c", 0, 0, 0.347], ["Cu", "9d", 0.5, 0, 0.5], ["Cu", "18f", 0.3009, 0, 0], ["Cu", "18h", 0.1656, 0.8344, 0.489], ["Ag", "6c", 0, 0, 0.1051]], "relaxed_in": "r²SCAN", "starting_structure": "a calculated one from the Alexandria database"}, "values": {"filled_shells": {"Cu 3d": {"electrons_per_atom": 9.8, "centre_eV": -3.0, "lower_mark_eV": -4.3, "upper_mark_eV": -1.9}, "Ag 4d": {"electrons_per_atom": 9.9, "centre_eV": -5.41, "lower_mark_eV": -6.3, "upper_mark_eV": -3.1}}, "states_at_the_fermi_level_per_eV_per_atom": 0.3, "mean_states_per_eV_per_atom_in_ranges_from_the_fermi_level": {"−1.5 to 0 eV": 0.32, "−0.3 to 0 eV": 0.31, "0 to 0.3 eV": 0.32, "0 to 1.5 eV": 0.37}, "shares_at_the_fermi_level_percent": {"Cu 3d": 24, "Ca 3d": 10, "Ag 4d": 1, "the rest": 65}, "states_at_the_fermi_level_per_eV_per_atom_of_its_element": {"Ca 3d": 0.28, "Cu 3d": 0.091, "Ag 4d": 0.039}}, "ground_state": {"method": "r²SCAN", "program": "our DFT code", "energy_above_hull_meV_per_atom": 33, "magnetic_order": "none"}, "notes_on_the_results": {"notes": ["Within 1.5 eV of the Fermi level the density of states, per eV and atom and averaged over about 0.1 eV, is highest (0.46) at +0.95 eV. Within 1.5 eV of the Fermi level it is lowest (0.27) at −1.05 eV.", "The rest of the states lies in shells that aren't named, such as most elements' outer s, or in no orbital, as between the atoms. At the Fermi level it is so large that the named shells are a poor description. Most metals' empty p shells aren't projected on, so their neighbours' counts and shares take in part of that weight."]}, "run_times": {"this_property": ["Our DFT code, r²SCAN single point with density of states, 2 runs (19 atoms, 6×6×6 k-mesh, 10×10×10 k-mesh for the density of states): 61 to 70 s each on 16 vCPUs (Intel Xeon).", "Of these, the runs added for the analysis of the shells (methods run: r²SCAN) used 19 vCPU-minutes.", "Of these, the runs added for the analysis of the Fermi level (methods run: r²SCAN) used 16 vCPU-minutes.", "A calculation may also rest on runs that weren't added for it."]}}